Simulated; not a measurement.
{"formula": "YPtCu", "space_group": "P-6m2", "property": "relaxed structure and formation energy", "method": {"name": "r²SCAN", "program": "our DFT code", "known_error": "On alloys and other crystals with few anions or none in our tests, it missed measured formation enthalpies by 0.05 eV per atom and volumes by 1.5% on average. Its competing phases and elements may have used any of our builds. Put on one zero, their energies agreed within 0.13 meV per atom in nine of ten, but about one magnetic run in fifty ended in another state."}, "notes": ["A learned potential took the relaxation's first steps, and DFT finished it. No distortion of lower symmetry was looked for, except any that an order of spins or orbitals brings, so the crystal may be unstable against one.", "The values with spin–orbit coupling rest on a further run, with no atom moved. All the others leave it out. In our tests on six compounds, our DFT code and VASP differed by 0.01 eV per atom on average in the coupling's effect on the formation energy.", "The hull is built from a list of measured and predicted phases of these elements, in the same method. Most of those were relaxed by a learned potential and then loosely by DFT, which in a few left the potential's cell as it was.", "In our tests the cohesive energies of 22 transition metals missed by 0.4 eV per atom on average, and a compound carries its elements' errors in proportion.", "The states at the Fermi level are averaged over about 0.1 eV.", "The formation energy is relative to hcp Y (ferromagnetic in r²SCAN, unlike the real metal; the moments lower that metal by about 40 meV per Y atom), fcc Pt and fcc Cu."], "structure": {"cell": {"a": 4.292, "c": 3.617}, "sites": [["Y", "1a", 0, 0, 0], ["Pt", "1d", "1/3", "2/3", 0.5], ["Cu", "1f", "2/3", "1/3", 0.5]], "relaxed_in": "r²SCAN", "before_relaxation": {"source": "a calculated one from the Alexandria database", "space_group": "P-6m2", "cell": {"a": 4.349, "c": 3.585}, "sites": [["Y", "1a", 0, 0, 0], ["Pt", "1d", "1/3", "2/3", 0.5], ["Cu", "1f", "2/3", "1/3", 0.5]]}}, "values": {"formation_energy_eV_per_atom": -0.803, "energy_above_hull_meV_per_atom": 98, "cohesive_energy_eV_per_atom": 5.37, "band_gap_eV": 0.0, "states_at_fermi_level_per_eV_per_atom": 0.57, "unenhanced_sommerfeld_coefficient_mJ_per_K2_per_mol_of_atoms": 1.35, "density_g_per_cm3": 10.0, "volume_Å3_per_atom": 19.24, "magnetic_order": "none", "formation_energy_with_spin_orbit_eV_per_atom": -0.783, "band_gap_with_spin_orbit_eV": 0.0, "states_at_fermi_level_with_spin_orbit_per_eV_per_atom": 0.6, "dimensions_of_bonding": 3, "is_polar": false, "nearest_neighbours_Å": {"Pt–Cu": 2.48, "Y–Pt": 3.07}, "neighbours": {"Y": "6 Pt at 3.07 Å, 6 Cu at 3.07 Å and 2 Y at 3.62 Å", "Pt": "3 Cu at 2.48 Å and 6 Y at 3.07 Å", "Cu": "3 Pt at 2.48 Å and 6 Y at 3.07 Å"}, "shortest_distances_of_other_pairs_Å": {"Pt–Pt": 3.62, "Cu–Cu": 3.62}, "lowest_mixture_of_other_formulas": [{"formula": "YPt", "space_group": "Pnma", "share_of_atoms": 0.667, "formation_energy_eV_per_atom": -1.351, "structure_is_from": "the Materials Project"}, {"formula": "Cu", "share_of_atoms": 0.333}], "energy_above_that_mixture_meV_per_atom": 98}, "notes_on_the_results": {"notes": ["Another structure of this formula, one from Alexandria in space group Cmcm, lies 57 meV per atom below the crystal. That structure has a formation energy of −0.860 eV per atom and 18.6 Å³ per atom, and is listed with 6 atoms in its primitive cell. On its own mesh of k-points, that structure's gap is zero in r²SCAN.", "No lower state came from starting with parallel or opposed spins."]}, "run_times": {"relaxation_and_ground_state": ["The learned potential PET-MAD, first guess at the structure, which DFT may not use (3 atoms): 11 s on 4 vCPUs (AMD EPYC).", "Our DFT code, r²SCAN single point, 9 runs: from 6 s (3 atoms, 768 k-points, light settings) to 24 s (6 atoms, 384 k-points, spin-polarised, light settings) on 4 vCPUs (Intel Xeon), summing to 1.9 min.", "Our DFT code, r²SCAN relaxation (3 atoms, 810 k-points, 4 steps): 19 s on 4 vCPUs (Intel Xeon).", "Our DFT code, r²SCAN relaxation (3 atoms, 4,864 k-points, 5 steps): 16 s on 16 vCPUs (Intel Xeon).", "Our DFT code, r²SCAN single point with band energies (3 atoms, 891 k-points, bands at 282 k-points): 14 s on 4 vCPUs (Intel Xeon).", "Our DFT code, r²SCAN single point with density of states (3 atoms, 3,136 k-points): 18 s on 4 vCPUs (Intel Xeon).", "Our DFT code, r²SCAN+SOC single point with density of states (3 atoms, 3,136 k-points): 22 s on 16 vCPUs (Intel Xeon).", "Together these used 22 vCPU-minutes."]}}